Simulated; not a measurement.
{"material": "ZrO2 with Ca on 3.12% of the cation sites and compensating vacancies on 1.56% of the O sites, as a (111) film at +1% biaxial strain", "wanted": "its permittivity, stiffness and piezoelectric constants", "series": ["Fluorite oxides with 1 Ca on cation sites and 1 anion vacancy, in a cell of 32 formula units, as a (111) film at +1% strain: the host changes", "ZrO2 with 1 X on cation sites and 1 anion vacancy, in a cell of 32 formula units, as a (111) film at +1% strain: the element X changes", "ZrO2 with 1 Ca on cation sites and 1 anion vacancy, in a cell of 32 formula units, as a (111) film: the strain changes"], "method": "Plane-wave PAW DFT in our DFT code, at 0 K, in a neutral periodic cell of 32 formula units, Zr31CaO63, with a smooth cutoff centred at 570 eV (510 in HSE06). Structures were searched with the learned potential PET-MAD, and relaxed on the forces of r²SCAN+rVV10. The cations are in one fixed quasi-random arrangement. Vacancies and guest anions are on the lowest sites that a search of each stress-free phase found. The search for the tetragonal phase leans against forms in which Hf and Zr lose their eighth bond, so such a form can lie lower. The film is a bulk cell with no surfaces, whose plane is held at this strain from the same composition's stress-free polar phase (positive is tensile). It can stretch and shear out of that plane. The other phases are clamped to that plane, each in the lowest of the orientations that fit it best. One that wasn't found may last in an orientation that fits less well. Values in r²SCAN, PBEsol and LDA are each relaxed again in that functional, on its own lattice. Gaps are between the last filled and the first empty level on four k-points that include Γ, after a search for lower electronic states, and HSE06's are on the r²SCAN+rVV10 structures. Optical permittivities and Born charges are by perturbation theory, on k-points that our DFT code refines. The ions' harmonic response, the stiffness and the Berry phases are by finite differences on the k-point (¼, ¼, ¼).", "definitions": "Permittivities are relative and at fixed strain, stiffnesses are at fixed field, and piezoelectric constants are the proper ones. All are those of one domain, with no part from moving walls, hopping defects or a change of phase. Axes 1, 2 and 3 are x, y and z, which lie along or near each cell's a, b and c. In the polar phase a is the long axis, and c points along the polarisation as counted from the fluorite structure. The tetragonal phase has a cell like the fluorite's, and its fourfold axis is that of its largest shift, which is usually a. d33f is along the normal of the film, with the plane across it clamped. A mean is a third of the trace. Stiffnesses are the slopes of the stress in the strained state, and C13 is that of σ3. The effective polar frequency is that at which one vibration with all the Born charges' strength would give the ions' part of the permittivity. The shifts are means along axis 3, for a field or a strain along it, and linearity is tested only there. Coordinations are Hoppe's effective ones.", "known_errors": ["Mean errors of r²SCAN+rVV10 against measurements at room temperature, with marks that were set beforehand: monoclinic and polar fluorites' static permittivity, 17% on 4 values (mark 25%); bulk yttria-stabilised zirconia's static permittivity, 21% on 4 values (mark 20%) and 44% on 1 change with doping, which misses; doped tetragonal and cubic films' static permittivity, 41% on 6 values (mark 25%), which misses; yttria-stabilised zirconia's optical permittivity, 9% on 1 value (mark 10%).", "For HfO2 and its alloys alone, the sizes were off by these amounts: static permittivity −31 to +145% (8 values).", "For ZrO2 and its alloys alone, the sizes were off by these amounts: static permittivity −11 to +27% (6 values); optical permittivity +9% (1 value).", "Laboratories differ by up to about half on these permittivities. Stiffnesses, piezoelectric constants, strained films and uncompensated vacancies weren't checked against measurements.", "Against denser k-meshes, in one or two doped cells, the semilocal permittivities, stiffnesses and e33 moved by 0.2% at most, and the shears' e by under 2%, but the one k-point splits tetragonal HfO2's two equal principal values by up to 6%.", "In 16 polar cells VASP, along our DFT code's patterns of shifts, differed on average by 2.9% in the ions' part of ε33, 3.7% in e33 and 0.6% in C33.", "In 3 doped hafnias, the standard deviation between two or three quasi-random arrangements was 0 to 2% in the monoclinic phase's mean static permittivity, 1 to 5% in the polar one's, 18 to 39% in the tetragonal one's and 7 to 43% in e33.", "In 5 doped zirconias, the standard deviation between two or three quasi-random arrangements was 0 to 1% in the monoclinic phase's mean static permittivity, 1 to 10% in the polar one's, 2 to 7% in the tetragonal one's and 3 to 32% in e33."], "phases": {"polar orthorhombic (Pca2₁)": {"mean_static_permittivity": {"r²SCAN+rVV10": 26.2, "r²SCAN": 27.1, "PBEsol": 27.5, "LDA": 25.8}, "static_permittivity_normal_to_the_film": {"r²SCAN+rVV10": 26.1, "r²SCAN": 26.9, "PBEsol": 27.4, "LDA": 25.9}, "static_permittivity_11_22_33": {"r²SCAN+rVV10": [21.9, 27.6, 29.1], "r²SCAN": [22.4, 28.8, 30.0], "PBEsol": [23.2, 29.6, 29.8], "LDA": [21.8, 27.4, 28.1]}, "mean_optical_permittivity": {"r²SCAN+rVV10": 4.98, "r²SCAN": 4.96, "PBEsol": 5.43, "LDA": 5.42}, "e33_C_per_m2": {"r²SCAN+rVV10": -1.35, "r²SCAN": -1.19, "PBEsol": -1.24, "LDA": -1.42}, "e31_C_per_m2": {"r²SCAN+rVV10": -1.58, "r²SCAN": -1.93, "PBEsol": -1.48, "LDA": -0.91}, "e32_C_per_m2": {"r²SCAN+rVV10": -1.87, "r²SCAN": -1.86, "PBEsol": -1.74, "LDA": -1.65}, "e15_C_per_m2": {"r²SCAN+rVV10": -0.26, "r²SCAN": -0.32, "PBEsol": -0.26, "LDA": -0.14}, "e24_C_per_m2": {"r²SCAN+rVV10": 0.71, "r²SCAN": 0.69, "PBEsol": 0.75, "LDA": 0.79}, "d33f_pm_per_V": {"r²SCAN+rVV10": -1.35, "r²SCAN": -1.62, "PBEsol": -1.17, "LDA": -0.51}, "C11_C22_C33_GPa": {"r²SCAN+rVV10": [330, 367, 368], "r²SCAN": [305, 365, 368], "PBEsol": [321, 356, 356], "LDA": [357, 376, 371]}, "C23_C13_C12_GPa": {"r²SCAN+rVV10": [120, 100, 128], "r²SCAN": [119, 90, 116], "PBEsol": [119, 101, 127], "LDA": [128, 120, 149]}, "C44_C55_C66_GPa": {"r²SCAN+rVV10": [79, 73, 106], "r²SCAN": [77, 67, 101], "PBEsol": [74, 69, 101], "LDA": [78, 78, 110]}, "gap_eV": {"r²SCAN+rVV10": 3.88, "r²SCAN": 3.95, "PBEsol": 3.48, "LDA": 3.45, "HSE06": 5.01}, "lattice_constants_A": {"r²SCAN+rVV10": [5.296, 5.087, 5.117], "r²SCAN": [5.311, 5.097, 5.131], "PBEsol": [5.281, 5.076, 5.104], "LDA": [5.235, 5.042, 5.064]}, "what_explains_them_in_r²SCAN+rVV10": {"angles_deg": [90.7, 90.7, 90.7], "volume_per_cation_site_A3": 34.45, "density_g_per_cm3": 5.838, "by_element": {"Ca": {"coordination": 6.0, "bond_A": 2.31, "bader_charge_e": 1.58, "mean_born_charge_e": 2.54, "shift_against_O_pm_per_MV_per_cm": 1.12, "shift_against_O_pm_per_percent_of_strain": -1.97}, "Zr": {"coordination": 6.6, "bond_A": 2.148, "bader_charge_e": 2.69, "mean_born_charge_e": 5.34, "shift_against_O_pm_per_MV_per_cm": 1.03, "shift_against_O_pm_per_percent_of_strain": -1.04}, "O": {"coordination": 3.4, "bond_A": 2.15, "bader_charge_e": -1.35, "mean_born_charge_e": -2.67}}, "mean_stress_in_the_plane_GPa": 3.3, "anions'_mean_polar_shift_A": 0.266, "vacancies'_and_guest_anions'_sites": [{"what": "anion vacancy", "bonded_sites": ["Ca", "Zr", "Zr"], "nearest_dopant_A": 2.0}], "effective_polar_frequency_per_cm": 292, "ions'_part_of_the_permittivity_33": {"linear": 24.2, "between fields of ±1 MV/cm": 24.2}, "with_the_ions_clamped": {"e33_C_per_m2": 0.61, "C33_GPa": 407}, "ions'_part_of_e33_C_per_m2": {"linear": -1.95, "between strains of ±0.5%": -1.96}}}, "tetragonal (P4₂/nmc)": {"orientation": "It has its fourfold axis at about 55° to the film's normal.", "mean_static_permittivity": {"r²SCAN+rVV10": 51.5, "r²SCAN": 55.8, "PBEsol": 56.2, "LDA": 43.4}, "static_permittivity_normal_to_the_film": {"r²SCAN+rVV10": 36.3, "r²SCAN": 38.7, "PBEsol": 38.2, "LDA": 33.2}, "static_permittivity's_principal_values": {"r²SCAN+rVV10": [19.6, 48.2, 86.7], "r²SCAN": [19.6, 51.4, 96.4], "PBEsol": [21.0, 50.9, 96.7], "LDA": [21.1, 43.8, 65.4]}, "mean_optical_permittivity": {"r²SCAN+rVV10": 5.02, "r²SCAN": 4.99, "PBEsol": 5.48, "LDA": 5.49}, "gap_eV": {"r²SCAN+rVV10": 4.33, "r²SCAN": 4.37, "PBEsol": 3.89, "LDA": 3.86, "HSE06": 5.47}, "lattice_constants_A": {"r²SCAN+rVV10": [5.22, 5.11, 5.112], "r²SCAN": [5.241, 5.121, 5.122], "PBEsol": [5.2, 5.099, 5.1], "LDA": [5.142, 5.062, 5.063]}, "share_of_Hf_and_Zr_with_eight_bonds_of_those_that_vacancies_allow": {"r²SCAN+rVV10": 0.96, "r²SCAN": 0.96, "PBEsol": 0.96, "LDA": 1.0}, "what_explains_them_in_r²SCAN+rVV10": {"angles_deg": [90.5, 91.7, 91.3], "volume_per_cation_site_A3": 34.07, "density_g_per_cm3": 5.904, "by_element": {"Ca": {"coordination": 6.6, "bond_A": 2.326, "bader_charge_e": 1.58, "mean_born_charge_e": 2.53, "shift_against_O_pm_per_MV_per_cm": 2.39}, "Zr": {"coordination": 6.5, "bond_A": 2.152, "bader_charge_e": 2.69, "mean_born_charge_e": 5.4, "shift_against_O_pm_per_MV_per_cm": 2.52}, "O": {"coordination": 3.3, "bond_A": 2.156, "bader_charge_e": -1.35, "mean_born_charge_e": -2.7}}, "mean_stress_in_the_plane_GPa": 2.9, "anions'_mean_tetragonal_shift_along_a_b_c_A": [0.27, 0.01, 0.01], "vacancies'_and_guest_anions'_sites": [{"what": "anion vacancy", "bonded_sites": ["Ca", "Zr", "Zr", "Zr"], "nearest_dopant_A": 2.1}], "effective_polar_frequency_per_cm": 198, "ions'_part_of_the_permittivity_33": {"linear": 60.1, "between fields of ±1 MV/cm": 60.6}}}, "monoclinic (P2₁/c)": {"orientation": "It has its long axis (when stress-free) at about 55° to the film's normal, its twofold axis at about 55° to the film's normal and the normal within its obtuse angle.", "mean_static_permittivity": {"r²SCAN+rVV10": 21.1, "r²SCAN": 21.4, "PBEsol": 21.8, "LDA": 20.5}, "static_permittivity_normal_to_the_film": {"r²SCAN+rVV10": 22.6, "r²SCAN": 23.0, "PBEsol": 23.2, "LDA": 21.7}, "static_permittivity's_principal_values": {"r²SCAN+rVV10": [19.0, 21.4, 22.9], "r²SCAN": [18.8, 22.1, 23.3], "PBEsol": [19.1, 22.4, 23.8], "LDA": [18.5, 20.8, 22.3]}, "mean_optical_permittivity": {"r²SCAN+rVV10": 4.99, "r²SCAN": 4.96, "PBEsol": 5.42, "LDA": 5.41}, "gap_eV": {"r²SCAN+rVV10": 3.96, "r²SCAN": 4.07, "PBEsol": 3.57, "LDA": 3.48, "HSE06": 5.11}, "lattice_constants_A": {"r²SCAN+rVV10": [5.115, 5.324, 4.963], "r²SCAN": [5.134, 5.335, 4.974], "PBEsol": [5.102, 5.316, 4.948], "LDA": [5.052, 5.28, 4.913]}, "what_explains_them_in_r²SCAN+rVV10": {"angles_deg": [89.7, 94.7, 90.0], "volume_per_cation_site_A3": 33.68, "density_g_per_cm3": 5.972, "by_element": {"Ca": {"coordination": 5.9, "bond_A": 2.275, "bader_charge_e": 1.57, "mean_born_charge_e": 2.61, "shift_against_O_pm_per_MV_per_cm": 0.67}, "Zr": {"coordination": 6.6, "bond_A": 2.133, "bader_charge_e": 2.67, "mean_born_charge_e": 5.29, "shift_against_O_pm_per_MV_per_cm": 0.59}, "O": {"coordination": 3.3, "bond_A": 2.131, "bader_charge_e": -1.34, "mean_born_charge_e": -2.64}}, "mean_stress_in_the_plane_GPa": -4.5, "vacancies'_and_guest_anions'_sites": [{"what": "anion vacancy", "bonded_sites": ["Ca", "Zr", "Zr"], "nearest_dopant_A": 2.1}], "effective_polar_frequency_per_cm": 338, "ions'_part_of_the_permittivity_33": {"linear": 16.8, "between fields of ±1 MV/cm": 16.8}}}}, "changes": {"from": "ZrO2 with Ca on 3.12% of the cation sites and compensating vacancies on 1.56% of the O sites, as a (111) film at 0% biaxial strain", "the polar phase's static permittivity normal to the film": {"r²SCAN+rVV10": 0.5, "r²SCAN": 0.5, "PBEsol": 0.5, "LDA": 0.7, "methods_agree_on_the_sign": "yes"}, "the polar phase's e33, in C/m²": {"r²SCAN+rVV10": 0.14, "r²SCAN": 0.1, "PBEsol": 0.14, "LDA": 0.2, "methods_agree_on_the_sign": "yes"}, "the polar phase's d33 with its plane clamped, in pm/V": {"r²SCAN+rVV10": 0.99, "r²SCAN": 0.95, "PBEsol": 1.01, "LDA": 1.25, "methods_agree_on_the_sign": "yes"}, "the tetragonal phase's static permittivity normal to the film, with its fourfold axis at about 55° to the film's normal": {"r²SCAN+rVV10": -9.3, "r²SCAN": -13.4, "PBEsol": -9.9, "LDA": -4.8, "methods_agree_on_the_sign": "yes"}}, "r²SCAN+rVV10_structure_of_the_polar_phase": {"cell_A": [[10.591, -0.058, -0.073], [-0.061, 10.173, -0.073], [-0.061, -0.058, 10.234]], "fractional_positions": {"Ca": "0.9883 0.9910 0.9952", "Zr": "0.9832 0.9902 0.5025; 0.0138 0.7591 0.7520; 0.0132 0.7588 0.2483; 0.9843 0.4879 0.9970; 0.9821 0.4951 0.5039; 0.0139 0.2586 0.7464; 0.0065 0.2665 0.2658; 0.7669 0.9914 0.7507; 0.7677 0.9920 0.2495; 0.7379 0.7607 0.0016; 0.7343 0.7593 0.5007; 0.7642 0.4918 0.7516; 0.7649 0.4954 0.2484; 0.7344 0.2554 0.0013; 0.7318 0.2556 0.5003; 0.4845 0.9885 0.0009; 0.4829 0.9892 0.5013; 0.5161 0.7575 0.7495; 0.5146 0.7588 0.2505; 0.4896 0.4945 0.9988; 0.4835 0.4910 0.4981; 0.5159 0.2573 0.7482; 0.5146 0.2570 0.2497; 0.2631 0.9874 0.7544; 0.2628 0.9900 0.2536; 0.2347 0.7571 0.0006; 0.2330 0.7576 0.5002; 0.2652 0.4955 0.7466; 0.2641 0.4919 0.2458; 0.2526 0.2615 0.9886; 0.2357 0.2560 0.4985", "O": "0.8617 0.8518 0.8698; 0.8843 0.8564 0.6242; 0.8634 0.8591 0.3771; 0.8770 0.8473 0.1304; 0.9334 0.5886 0.8227; 0.8163 0.5928 0.5734; 0.9311 0.5928 0.3254; 0.8162 0.5880 0.0685; 0.8635 0.3543 0.8754; 0.8838 0.3582 0.6246; 0.8619 0.3582 0.3764; 0.8900 0.3592 0.1275; 0.9268 0.0963 0.8050; 0.8135 0.0890 0.5653; 0.9342 0.0923 0.3230; 0.8224 0.1042 0.0837; 0.6137 0.8935 0.8762; 0.6335 0.8924 0.6247; 0.6128 0.8929 0.3756; 0.6336 0.8963 0.1245; 0.6808 0.6567 0.8213; 0.5666 0.6583 0.5701; 0.6812 0.6589 0.3211; 0.5683 0.6600 0.0736; 0.6145 0.3932 0.8735; 0.6344 0.3922 0.6241; 0.6126 0.3932 0.3742; 0.6378 0.3916 0.1241; 0.6776 0.1557 0.8243; 0.5663 0.1569 0.5735; 0.6798 0.1582 0.3221; 0.5633 0.1579 0.0723; 0.3669 0.8555 0.8758; 0.3832 0.8579 0.6268; 0.3634 0.8556 0.3760; 0.3860 0.8583 0.1256; 0.4330 0.5934 0.8225; 0.3177 0.5926 0.5715; 0.4304 0.5905 0.3193; 0.3161 0.5863 0.0694; 0.3684 0.3603 0.8679; 0.3859 0.3565 0.6204; 0.3603 0.3573 0.3696; 0.3913 0.3592 0.1202; 0.4243 0.0979 0.8302; 0.3154 0.0922 0.5753; 0.4294 0.0931 0.3255; 0.3025 0.0914 0.0748; 0.1238 0.8829 0.8707; 0.1328 0.8944 0.6240; 0.1129 0.8915 0.3767; 0.1396 0.8829 0.1304; 0.1806 0.6527 0.8237; 0.0683 0.6585 0.5749; 0.1826 0.6549 0.3240; 0.0719 0.6459 0.0788; 0.1184 0.3911 0.8753; 0.1362 0.3924 0.6232; 0.1120 0.3974 0.3758; 0.1344 0.3542 0.1228; 0.1717 0.1500 0.8355; 0.0671 0.1613 0.5684; 0.1754 0.1568 0.3184"}}, "run_times": ["one phase's search with PET-MAD, and its r²SCAN+rVV10 relaxations in our DFT code, 6 runs (95 atoms): 560 to 1,906 s each on 4 vCPUs (AMD EPYC).", "one phase's r²SCAN+rVV10 relaxations in our DFT code as a clamped film, with starts and steps from PET-MAD, 3 runs (95 atoms): 150 to 421 s each on 8 vCPUs (AMD EPYC).", "r²SCAN+rVV10 relaxations and responses to fields and strains, for 3 phases, in our DFT code (95 atoms): 2,951 s on 16 vCPUs (AMD EPYC).", "the phases relaxed again in r²SCAN, in our DFT code, with steps from PET-MAD (95 atoms): 247 s on 8 vCPUs (AMD EPYC).", "r²SCAN relaxations and responses to fields and strains, for 3 phases, in our DFT code (95 atoms): 1,850 s on 16 vCPUs (AMD EPYC).", "the phases relaxed again in PBEsol, in our DFT code, with steps from PET-MAD (95 atoms): 138 s on 8 vCPUs (AMD EPYC).", "PBEsol relaxations and responses to fields and strains, for 3 phases, in our DFT code (95 atoms): 1,226 s on 16 vCPUs (AMD EPYC).", "the phases relaxed again in LDA, in our DFT code, with steps from PET-MAD (95 atoms): 157 s on 8 vCPUs (AMD EPYC).", "LDA relaxations and responses to fields and strains, for 3 phases, in our DFT code (95 atoms): 953 s on 16 vCPUs (AMD EPYC).", "HSE06 single points in our DFT code, with a search for lower electronic states (95 atoms): 49 s on one H200."]}